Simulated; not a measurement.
{"formula": "Rb6SeBr2Cl2", "space_group": "C2/m", "property": "band gap", "method": {"name": "HSE06, without phonons or spin–orbit coupling, but for the values that name the coupling", "program": "dft", "known_error": "In our tests on 150 semiconductors to which it gave 1 to 4 eV, HSE06 missed the measured gap by 0.3 eV on average, and was up to about 1 eV too narrow in ionic ones."}, "notes": ["In our tests on 16 gaps under 4 eV, HSE06 with the coupling was 0.2 eV narrower than measured on average, and it can be 1 eV narrower in an ionic crystal."], "structure": {"cell": {"a": 8.287, "b": 14.513, "c": 8.321, "beta": 109.82}, "sites": [["Rb", "4i", 0.2396, 0, 0.7648], ["Rb", "8j", 0.2287, 0.1748, 0.2191], ["Se", "2a", 0, 0, 0], ["Br", "4h", 0, 0.1734, 0.5], ["Cl", "4g", 0, 0.3419, 0]], "relaxed_in": "r²SCAN+rVV10", "starting_structure": "a calculated one from the Alexandria database"}, "values": {"band_gap_eV": 2.46, "gap_type": "direct", "valence_top_at": "Γ", "conduction_bottom_at": "Γ", "least_direct_gap_eV": 2.46, "band_gap_with_spin_orbit_eV": 2.39}, "ground_state": {"method": "r²SCAN+rVV10", "program": "dft", "energy_above_hull_meV_per_atom": 69, "band_gap_eV": 1.81, "magnetic_order": "none"}, "notes_on_the_results": {"notes": ["The gap with spin–orbit coupling is HSE06's, less the 0.07 eV that the coupling takes from the gap in r²SCAN on this structure."]}, "run_times": {"this_property": ["HSE06 single point with band energies (11 atoms, 3×3×3 k-mesh, bands at 5 k-points): 17 s on 16 vCPUs (Intel Xeon).", "r²SCAN single point, 2 runs (11 atoms): 8 s (3×3×3 k-mesh) and 15 s (100 k-points) on 4 vCPUs (Intel Xeon).", "r²SCAN single point with band energies (11 atoms, 3×3×3 k-mesh, bands at 75 k-points): 21 s on 16 vCPUs (Intel Xeon).", "r²SCAN single point with band energies (11 atoms, 3×3×3 k-mesh, bands at 21 k-points): 7 s on 4 vCPUs (AMD EPYC).", "r²SCAN+SOC single point with band energies (11 atoms, 3×3×3 k-mesh, with a search for the band edges over many further k-points): 9 s on 16 vCPUs (Intel Xeon).", "Together these used 15 vCPU-minutes.", "Of these, the runs added for a study of the band edges with spin–orbit coupling (methods run: r²SCAN, r²SCAN+SOC) used 10 vCPU-minutes.", "A calculation may also rest on runs that weren't added for it."]}}